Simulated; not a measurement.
{"formula": "NaDyS2", "space_group": "R-3m", "property": "relaxed structure and formation energy", "method": {"name": "r²SCAN", "program": "our DFT code", "known_error": "On compounds of trivalent lanthanides with 4f in the core in our tests, it missed measured volumes by 1.5% and five formation enthalpies by 0.1 eV per atom on average. Its competing phases and elements may have used one too. Put on one zero, their energies agreed within 0.13 meV per atom in nine of ten, but about one magnetic run in fifty ended in another state."}, "notes": ["A learned potential took the relaxation's first steps, and DFT finished it. No distortion of lower symmetry was looked for, except any that an order of spins or orbitals brings, so the crystal may be unstable against one.", "The hull is built from a list of measured and predicted phases of these elements, in the same method. Most of those were relaxed by a learned potential and then loosely by DFT, which in a few left the potential's cell as it was.", "Dy is calculated as trivalent, with its 4f electrons held in the core, so their moment and levels are left out. Its PAW file is pslibrary's, regenerated with an added f projector that was set by agreement with VASP.", "The gap in r²SCAN is usually too narrow, but the 4f levels that are left out, above all Pr's and Tb's, can really lie inside a wide gap, and make the real one narrower still."], "values": {"formation_energy_eV_per_atom": -2.144, "energy_above_hull_meV_per_atom": 0, "band_gap_eV": 2.66, "gap_is_direct": false, "least_direct_gap_eV": 3.47, "density_g_per_cm3": 4.59, "volume_Å3_per_atom": 22.57, "magnetic_order_without_4f_moments": "none", "dimensions_of_bonding": 3, "is_polar": false, "nearest_neighbours_Å": {"Dy–S": 2.74, "Na–S": 2.91}, "neighbours": {"Na": "6 S at 2.91 Å [NaS₆ octahedron, angles 86 to 94°]", "Dy": "6 S at 2.74 Å [DyS₆ octahedron]", "S": "3 Dy at 2.74 Å and 3 Na at 2.91 Å"}, "shortest_distances_of_other_pairs_Å": {"Na–Na": 3.97, "Dy–Dy": 3.97}, "lowest_mixture_of_other_formulas": [{"formula": "NaDy5S8", "space_group": "I-4", "share_of_atoms": 0.7, "formation_energy_eV_per_atom": -2.292, "structure_is_by_analogy": true}, {"formula": "Na2S", "space_group": "Fm-3m", "share_of_atoms": 0.3, "formation_energy_eV_per_atom": -1.274, "structure_is_from": "the Materials Project"}], "energy_above_that_mixture_meV_per_atom": -157}, "structure": {"cell": {"a": 3.969, "c": 19.847}, "sites": [["Na", "3a", 0, 0, 0], ["Dy", "3b", 0, 0, 0.5], ["S", "6c", 0, 0, 0.2427]], "relaxed_in": "r²SCAN", "before_relaxation": {"source": "a calculated one from the Materials Project", "space_group": "R-3m", "cell": {"a": 3.967, "c": 19.779}, "sites": [["Na", "3a", 0, 0, 0], ["Dy", "3b", 0, 0, 0.5], ["S", "6c", 0, 0, 0.243]]}}, "notes_on_the_results": {"notes": ["The formation energy is relative to bcc Na, hcp Dy (with weak ferromagnetic 5d moments in r²SCAN; another order or stacking of that metal may lie slightly lower) and orthorhombic S₈.", "Learned potentials relaxed some other structures of this formula and put them higher, and DFT didn't calculate them, so one may still be lower. The nearest are in space groups P6_3/mmc and I4_1/amd, and are estimated to lie about 25 and 30 meV per atom higher.", "The relaxed crystal is itself among the listed phases, one from the Materials Project, and the Materials Project or the COD lists a sample in its space group.", "Formation energies here have false steps from one lanthanide to the next. The energy above the hull mostly cancels these steps. These calculations overstate the lanthanides' contraction. In our r²SCAN tests against measured cells, insulators' volumes were typically 2% too large with Pr or Nd and 1 to 2% too small with Dy to Tm, against 0.5% too large with Y, La or Lu.", "No moments survive from a start with parallel spins.", "The band gap is indirect, from Γ to the zone-boundary point k = (0, 0.5, 1). The least direct gap lies at the zone-boundary point k = (0, 0.5, 1). Here k is in the reciprocal axes of the conventional cell."]}, "run_times": {"relaxation_and_ground_state": ["The learned potential PET-OMat, first guess at the structure, which DFT may not use (4 atoms): 8 s on 4 vCPUs (AMD EPYC).", "Our DFT code, r²SCAN single point, 2 runs (4 atoms): 6 s (108 k-points, spin-polarised) and 6 s (500 k-points) on 4 vCPUs (AMD EPYC).", "Our DFT code, r²SCAN relaxation (4 atoms, 108 k-points, 5 steps): 7 s on 4 vCPUs (AMD EPYC).", "Our DFT code, r²SCAN single point with band energies, 2 runs (4 atoms, 108 k-points): 5 s (bands at 8 k-points) and 6 s (bands at 88 k-points) on 4 vCPUs (AMD EPYC).", "Together these used 2.5 vCPU-minutes."]}}